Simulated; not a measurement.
{"formula": "Ce3Hf2ZrP6", "space_group": "C2/m", "property": "orbital make-up of the electronic states", "method": {"name": "r²SCAN, with Löwdin's projections of the states", "program": "our DFT code", "known_error": "In our tests on 61 crystals, our DFT code and VASP agreed within 0.05 eV on a centre and 1 point on a share nine times in ten, but another choice of orbitals often changes a share by 10 to 60% of itself, and typically moves a centre by 0.1 eV, or by 0.3 for an early metal's d and 0.7 for a metal's p."}, "notes": ["Our DFT code projects the states on free atoms' orbitals, made orthogonal by Löwdin's method, and our own script averages over energy, so counts and shares are approximate.", "A shell's centre is the mean energy of the middle 80% of its filled states, over all its element's atoms, and its marks are the means around their 10% and 90% points. Its count includes its share of the bonds, so a formally empty shell has one too.", "Energies are from the Fermi level, and states are counted down to −12 eV, or −17 for Ce 5d, Hf 5d, Zr 4d and P 3p. A shell may have gaps between its marks, so its centre is a mean and needn't be a level. Weight in a distant band can pull a mark far out, and the centre too.", "Densities of states are of both spins, and are converged to about 5%, except beside narrow peaks and in dips. Those at the Fermi level are averaged over about 0.1 eV, so beside a steep edge they take in its tail.", "The rest of the states lies in shells that aren't named, such as most elements' outer s, or in no orbital, as between the atoms. Most metals' empty p shells aren't projected on, so their neighbours' counts and shares take in part of that weight.", "The d shell of Ce is wide enough to take in part of the neighbours' states, so its weight in the filled states and at the Fermi level can be too high.", "These states are calculated without spin–orbit coupling, which would split Ce 4f and Hf 5d.", "The remaining notes are on the crystal's structure and ground state.", "r²SCAN leaves the 4f electron of trivalent Ce at the Fermi level, which can make an insulator a metal. A partly filled 4f shell has several states in r²SCAN, and a calculation can end in one that is up to 0.1 eV per atom above the lowest.", "r²SCAN can give a metal moments that are too large, or that the real one lacks, and can choose the wrong order."], "caution": "The crystal's structure or ground state is in some doubt; see the notes after the results.", "values": {"filled_shells": {"Ce 5d": {"electrons_per_atom": 2.2, "centre_eV": null, "lower_mark_eV": null, "upper_mark_eV": -0.8}, "Ce 4f": {"electrons_per_atom": 1.1, "centre_eV": -0.46, "lower_mark_eV": -2.6, "upper_mark_eV": -0.1}, "Hf 5d": {"electrons_per_atom": 2.9, "centre_eV": null, "lower_mark_eV": null, "upper_mark_eV": -0.8}, "Zr 4d": {"electrons_per_atom": 2.9, "centre_eV": null, "lower_mark_eV": null, "upper_mark_eV": -0.5}, "P 3p": {"electrons_per_atom": 3.7, "centre_eV": -3.31, "lower_mark_eV": -4.8, "upper_mark_eV": -2.0}}, "states_at_the_fermi_level_per_eV_per_atom": 0.7, "mean_states_per_eV_per_atom_in_ranges_from_the_fermi_level": {"−1.5 to 0 eV": 0.35, "−0.3 to 0 eV": 0.92, "0 to 0.3 eV": 0.63, "0 to 1.5 eV": 1.8}, "shares_at_the_fermi_level_percent": {"Ce 4f": 53, "Hf 5d": 14, "Ce 5d": 13, "Zr 4d": 10, "P 3p": 7, "the rest": 3}, "states_at_the_fermi_level_per_eV_per_atom_of_its_element": {"Ce 5d": 0.36, "Ce 4f": 1.51, "Hf 5d": 0.59, "Zr 4d": 0.81, "P 3p": 0.096}}, "structure": {"cell": {"a": 6.729, "b": 11.685, "c": 6.893, "beta": 109.12}, "sites": [["Ce", "2a", 0, 0, 0], ["Ce", "4g", 0, 0.3342, 0], ["Hf", "4h", 0, 0.1669, 0.5], ["Zr", "2d", 0, 0.5, 0.5], ["P", "4i", 0.2382, 0, 0.7221], ["P", "8j", 0.2426, 0.3321, 0.7228]], "relaxed_in": "r²SCAN", "starting_structure": "a calculated one from the Alexandria database"}, "ground_state": {"method": "r²SCAN", "program": "our DFT code", "energy_above_hull_meV_per_atom": 11, "magnetic_order": "ferromagnetic", "kind_of_order_is_decided_in_this_method": false}, "notes_on_the_results": {"notes": ["Part of Ce 5d lies far down, among the s bands, which pull its lower mark down to −9.5 eV, and can pull its centre too, which comes out at −3.48 eV, so neither is given as a value.", "Part of Hf 5d lies far down, among the s bands, which pull its lower mark down to −8.8 eV, and can pull its centre too, which comes out at −3.50 eV, so neither is given as a value.", "Part of Zr 4d lies far down, among the s bands, which pull its lower mark down to −7.9 eV, and can pull its centre too, which comes out at −3.11 eV, so neither is given as a value.", "Within 1.5 eV of the Fermi level the density of states, per eV and atom and averaged over about 0.1 eV, is highest (4.71) at +1.45 eV. Within 1.5 eV of the Fermi level it is lowest (0.12) at −1.30 eV.", "The remaining notes are on the crystal's structure and ground state.", "The magnetic order is undecided, since the lowest states are too close to rank with confidence.", "A distortion to a lower symmetry strains the crystal by up to 0.2%, which is averaged out in the structure that is given."]}, "run_times": {"this_property": ["Our DFT code, r²SCAN single point with density of states, with its SCF unconverged (24 atoms, 144 k-points, 600-point k-mesh for the density of states, spin-polarised): 14 min on 16 vCPUs (Intel Xeon).", "Our DFT code, r²SCAN single point with density of states (24 atoms, 144 k-points, 600-point k-mesh for the density of states, spin-polarised): 56 min on 32 vCPUs (Intel Xeon).", "Together these used 33 vCPU-hours."]}}